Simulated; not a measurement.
{"series": "The residual resistivity of aluminides with Cl on sites of the other element, about 3 for each 100 of all the crystal's sites", "what_changes": "the host", "about": "These values are gathered from the members' own records, and the series may have further members that aren't given here. A pair of members is compared in the methods that have both. The methods disagree on it if two put it in opposite orders, each by more than any stated margin, and it's otherwise too close to tell if one is within that margin. Signs are counted likewise. A percentage is null where the mean size is within the margin. Agreement between methods doesn't show that they're right.", "quantities": [{"quantity": "the residual resistivity, in µΩ·cm", "methods_and_checks": ["The Kubo–Greenwood formula on plane-wave DFT in VASP, with our own extrapolation from an added scattering rate η to none, in three random supercells of about 200 sites, with their atoms at rest after relaxations by a learned potential and then PBEsol. The cells' scatter leaves a value unsure by several per cent or more, in all the methods alike, so close members' order is unsure. We didn't calculate whether a crystal would hold so much disorder. We compared about 680 of our results with about 3 defects for each 100 sites, in PBEsol, with the dilute limit by another method and program, which they needn't match exactly. In hosts with ample carriers, about 530 defects with no spin gave a median of 0.99 times that limit, with four fifths between 0.78 and 1.22 times, and all between 0.3 and 2.5. Another 70 weak scatterers, whose limit is under 5 µΩ·cm, gave 0.8 to 2.3 times, and 34 that were run with spin 0.2 to 1.9. In semimetals and other hosts with few carriers, 46 gave 0.1 to 3.3 times. That leaves out the cases that we call unresolved and ten whose guests lay in another place, and no larger amount was compared. The functionals share these errors, so their spread is no bound on them. This method narrowly passed its lab check on crystals. r²SCAN (or PBEsol, for three with moments) was off by a factor of 1.32 on average, where our limit for passing is 1.35, against the measured residual resistivities of 21 crystals with 2 to 26% of vacancies or solutes. It gave 0.6 to 1.3 times the measured value, but 3.5 times for one nitride whose perfect crystal is unstable. It put in the right order all ten pairs that differ only in amount, and whose measured values differ by over 20%. None had interstitials or exchanged atoms, and none was of NiAl, TiN, Ru, Mo, Rh or Ir."], "members": [{"member": "IrAl (CsCl type), with 2.8 for each 100 of all its sites, which is 6% of its Ir sites", "note": "In r²SCAN a higher range of η moves the value by over 20%. Spin–orbit coupling, which these values lack, raised the resistivity of a lone defect of their sort by 16% in our other runs. In the relaxation up to 5 of a cell's atoms on sites moved by over 0.6 Å, so many of its defects may have changed their form, and the name says only how they began.", "r²SCAN": 79.4, "PBEsol": 83.5, "LDA": 82.5}, {"member": "NiAl (CsCl type), with 2.8 for each 100 of all its sites, which is 6% of its Ni sites", "r²SCAN": 46.8, "PBEsol": 45.4, "LDA": 44.9}, {"member": "RhAl (CsCl type), with 2.8 for each 100 of all its sites, which is 6% of its Rh sites", "note": "In the relaxation up to 3 of a cell's atoms on sites moved by over 0.6 Å, so many of its defects may have changed their form, and the name says only how they began.", "r²SCAN": 146.0, "PBEsol": 144.0, "LDA": 143.0}, {"member": "RuAl (CsCl type), with 2.8 for each 100 of all its sites, which is 6% of its Ru sites", "r²SCAN": 44.3, "PBEsol": 43.4, "LDA": 43.3}], "agreement": {"margin": 2.0, "all methods": {"on_each_member's_sign": {"agree": 4, "disagree": 0}, "on_each_pair's_order": {"agree": 5, "disagree": 0, "too_close_to_tell": 1}}, "PBEsol against r²SCAN": {"on_each_member's_sign": {"agree": 4, "disagree": 0}, "on_each_pair's_order": {"agree": 5, "disagree": 0, "too_close_to_tell": 1}, "mean_difference": -0.05, "mean_absolute_difference_as_percent_of_the_mean_size": 2.7, "mean_absolute_difference_in_changes_between_members_as_percent_of_their_mean_size": 5.6}, "LDA against r²SCAN": {"on_each_member's_sign": {"agree": 4, "disagree": 0}, "on_each_pair's_order": {"agree": 5, "disagree": 0, "too_close_to_tell": 1}, "mean_difference": -0.7, "mean_absolute_difference_as_percent_of_the_mean_size": 2.8, "mean_absolute_difference_in_changes_between_members_as_percent_of_their_mean_size": 5.7}}}]}